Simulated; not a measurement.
{"formula": "Cs2MnNp2S6", "space_group": "C2/m", "property": "magnetic ordering temperature, exchange couplings and magnons", "method": {"name": "r²SCAN linear response, with a classical Monte Carlo", "program": "The DFT code and UppASD 6.0.2", "known_error": "On insulators it came within a fifth of the measured ordering temperature for 10 of 16 in our first test, but within a quarter for only 3 of 11 in a second, where it gave 0.5 to 5 times the measured one."}, "notes": ["These values belong to the calculated collinear order, which may well not be the real one, and another order would have others.", "The spins are turned slightly, with all the electrons free to relax, and the energy is mapped on E = −Σ J e·e over pairs of unit vectors, so a positive J favours parallel spins.", "The response is on a k-mesh of 45 points, with 232 empty bands and a smearing of 0.05 eV.", "The Curie–Weiss temperature is much rougher than an ordering temperature, and can have the wrong sign where couplings compete.", "For Cr, Mn, Fe and Ni, r²SCAN's couplings are about 1.1 to 1.7 times too strong (judging by Alaei et al., arXiv:2504.15764). Classical spins order too low, which partly hides that in the temperature.", "The remaining notes are on the crystal's structure and ground state.", "A partly filled 5f shell has several states in r²SCAN, and a calculation can end in one that is up to 0.1 eV per atom above the lowest, with another gap and another ranking of the magnetic orders.", "The ground state's moments on neptunium are the spins alone, without the orbital moments that spin–orbit coupling brings. The real moments on neptunium, and their order, may be quite different, or they may vanish.", "r²SCAN puts the filled 5f levels of neptunium too high and the empty ones too low, so the real gap may be much wider than r²SCAN's.", "r²SCAN+rVV10 can choose the wrong magnetic order, or give one to a crystal that really has none."], "caution": "Some of these results are doubtful; see the notes after them.", "structure": {"cell": {"a": 6.829, "b": 11.789, "c": 8.464, "beta": 105.22}, "sites": [["Cs", "4g", 0, 0.1648, 0], ["Mn", "2c", 0, 0, 0.5], ["Np", "4h", 0, 0.3335, 0.5], ["S", "4i", 0.2698, 0, 0.325], ["S", "8j", 0.2231, 0.165, 0.6765]], "relaxed_in": "r²SCAN+rVV10", "starting_structure": "a calculated one from the Alexandria database"}, "values": {"neel_temperature_K": null}, "ground_state": {"method": "r²SCAN+rVV10", "program": "dft", "energy_above_hull_meV_per_atom": 21, "magnetic_order": "antiferromagnetic"}, "notes_on_the_results": {"notes": ["Because of the f moments of Np, none of the figures below is given as a value.", "In this calculation it is an insulator. Its spins are Mn 4.88 and Np 2.98 μB, with what they induce around them. Spin–orbit coupling is left out, and the functional describes the f moments of Np badly, so what follows may be far from the truth.", "The chief couplings in meV, each with the first atom's number of such neighbours and how their spins lie: Mn–Np −0.92 (4 at 3.94 Å, opposed), −0.26 (2 at 3.94 Å, parallel), +0.95 (2 at 7.86 Å, parallel), +0.93 (4 at 7.88 Å, parallel); Np–Np +4.39 (2 at 3.94 Å, opposed), +3.03 (1 at 3.94 Å, parallel), +0.17 (2 at 6.81 Å, parallel), −0.07 (2 at 6.81 Å, opposed).", "All of one atom's couplings add up to: Mn +8.22, Np −0.96 meV. In such a sum each counts as positive where it favours this order. The model fades them out between 7 and 14 Å, and each sum is of the faded ones, though the chief couplings are given whole. Pairs that the crystal's symmetry relates have different couplings in this order, which no Heisenberg model on a rigid lattice would give. The couplings are therefore averaged, and then add up to: Mn +7.10, Np −0.87 meV. In the model, parallel spins lie 3.5 meV per spin below this order, with the structure held.", "Cooled in UppASD, the model ends in another collinear order, 3.5 meV per spin below this order. That gain is 79.6% of the cooled state's energy. In that state the Np–Np pairs at 3.94 Å that are opposed in this order have a mean cosine of +1.00, and the Mn–Np pairs at 3.94 Å that are opposed in this order have a mean cosine of +1.00. That is for the averaged couplings. With those that were calculated, a small turn lowers this order's energy markedly, so a canted state or another order may lie lower.", "In a classical Monte Carlo (UppASD) the cooled state orders at 18 K, against 45 K in mean field. That state isn't the collinear order that was calculated. Couplings from small turns may not hold so far from the calculated order, so they suggest only that turning some spins would lower it. In one direction its order has next to no stiffness, since its layers or chains are hardly coupled or since couplings cancel, and a lone layer or chain of such spins never quite orders. So the Monte Carlo's figure is only an estimate: the temperature at which the order spreads across the finite sample that was simulated, or across one of its layers. Whether and where the real crystal orders would depend on its anisotropy and on quantum fluctuations, which are left out. The Curie–Weiss temperature is +24 K for these classical spins.", "In our tests this response put near neighbours' couplings up to about 4 meV too far in favour of the order that it started from. With couplings as weak as these, that can decide whether the order is stable, and raise its temperature and its magnons' energies and speeds.", "With the same couplings, quantum spins that all had one S would have mean-field and Curie–Weiss temperatures (S + 1)/S times as large as these classical ones. But the model's moments differ in size, and if the real spins do too, no such factor holds."]}, "run_times": {"this_property": ["r²SCAN single point (22 atoms, 24 k-points, spin-polarised, light settings): 2.0 min on 16 vCPUs (Intel Xeon).", "r²SCAN single point with exchange couplings (22 atoms, 45 k-points, spin-polarised): 18 min on 32 vCPUs (Intel Xeon).", "UppASD, classical Heisenberg Monte Carlo temperature scan with the model's ground state (6 spins and 300 couplings per cell, supercells of some thousands of spins): 78 s on 16 vCPUs (AMD EPYC).", "Together these used 11 vCPU-hours."]}}